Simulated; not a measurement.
{"formula": "Sc6SnSe3", "space_group": "P2_1/m", "property": "magnetic ground state among collinear orders", "method": {"name": "r²SCAN", "program": "dft", "known_error": "On metals with no moment on V to Ni or in an f shell in our tests, it told rightly whether a magnet has a net moment or is an antiferromagnet in 4 of 7, gave moments to 7 of 18 that have no magnetic order, and made weak magnets' moments several times too large. Its competing phases and elements may have used any of our builds. Put on one zero, their energies agreed within 0.13 meV per atom in nine of ten, but about one magnetic run in fifty ended in another state."}, "notes": ["The moments are spins alone, and a site's is that within a sphere whose radius is about 0.4 of its atom's shortest bond.", "A label such as Sc1 counts that element's sites, in the structure's order.", "The values with spin–orbit coupling rest on a further run, with no atom moved and the spins started along c. All the others leave it out.", "The polarisation is averaged over about 0.1 eV."], "caution": "Some of these results are doubtful; see the notes after them.", "structure": {"cell": {"a": 11.207, "b": 3.891, "c": 11.488, "beta": 116.19}, "sites": [["Sc", "2e", 0.0572, 0.25, 0.4182], ["Sc", "2e", 0.1387, 0.25, 0.991], ["Sc", "2e", 0.4078, 0.25, 0.5405], ["Sc", "2e", 0.5739, 0.25, 0.916], ["Sc", "2e", 0.7112, 0.25, 0.2769], ["Sc", "2e", 0.7832, 0.25, 0.7546], ["Sn", "2e", 0.4203, 0.25, 0.2702], ["Se", "2e", 0.0257, 0.25, 0.1635], ["Se", "2e", 0.3265, 0.25, 0.9004], ["Se", "2e", 0.7704, 0.25, 0.5246]], "relaxed_in": "r²SCAN", "starting_structure": "a calculated one from the Alexandria database"}, "values": {"magnetic_order": "ferrimagnetic", "kind_of_order_is_decided_in_this_method": false, "net_moment_μB_per_formula_unit": 0.46, "magnetisation_T": 0.024, "site_moments_μB": {"Sc1": [0.02, -0.15], "Sc3": 0.14, "Sc4": 0.04, "Sc5": [0.13, -0.03], "Sc6": 0.05}, "spin_polarisation_at_fermi_level_percent": 2, "with_spin_orbit": {"sizes_of_spin_moments_μB": {"Sc": {"from": 0.01, "to": 0.15}}, "net_spin_moment_μB_per_formula_unit": 0.48}, "without_it_on_the_same_k_points": {"sizes_of_spin_moments_μB": {"Sc": {"from": 0.01, "to": 0.15}}, "net_spin_moment_μB_per_formula_unit": 0.48}, "list_of_orders": [{"order": "parallel spins (0.1 μB on Sc)", "energy_meV_per_magnetic_atom": -1.3}, {"order": "no moments", "energy_meV_per_magnetic_atom": 1.9}]}, "ground_state": {"method": "r²SCAN", "program": "dft", "energy_above_hull_meV_per_atom": 98}, "notes_on_the_results": {"notes": ["By their coarse meshes of k-points, the list's energies can be several meV off.", "The magnetic order is undecided, since the lowest states are too close to rank with confidence. One of them has no moments, and the values are for another. Spins are parallel out to 3.53 Å, and opposed in all of the Sc1–Sc3 pairs at 3.54 Å and in all of the Sc1–Sc5 pairs at 3.84 Å. The pairs that Se bridges at over 140° are Sc–Se–Sc at 5.26 Å (178°), all opposed. DFT often gives a metal weak moments that the real one lacks, so this one's may not be real.", "No state is clearly lower than this one, of those found from seven collinear starts. The list's distances and energies, per magnetic atom, are from rougher runs with fewer k-points, on the structure relaxed from parallel spins. With the full k-points, and relaxed only where that promised a gain, the best other state whose large spins aren't parallel lies 3.9 meV per magnetic atom higher. One rougher run, whose opposed spins are slight within the atomic spheres, ended 0.9 meV per magnetic atom above parallel spins, and isn't counted among the other states. The atoms that count as magnetic here are 1/3 of the Sc."]}}